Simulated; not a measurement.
{"formula": "LiGdF4", "space_group": "I4_1/a", "property": "relaxed structure and ground state", "method": {"name": "r²SCANh", "program": "dft", "in_general": "The crystal is relaxed with density functional theory in a plane-wave PAW code, using r²SCANh, a hybrid of r²SCAN with a tenth of exact exchange, with spin. DFT starts from a learned potential's guess (PET-MAD or PET-OMat) where that lies near the starting structure, and from the starting structure too where the guess goes far. A few collinear magnetic orders are tried wherever a moment survives, and the relaxation keeps the starting symmetry unless such an order lowers it. All this is at 0 K, for perfectly ordered crystals, without zero-point energy, spin–orbit coupling, a Hubbard U or long-range dispersion forces. Here r²SCAN relaxes each crystal first and searches its magnetic orders. r²SCANh then relaxes it again on a coarser k-mesh, and its energy is corrected to the usual mesh by the change that r²SCAN shows between the two. That leaves an error of about 2 meV per atom in an insulator, and up to 20 in a metal. Where both functionals give a crystal no moments and a gap of over 0.15 eV, and r²SCAN shows that the coarser mesh displaces its structure, that is corrected in the same way."}, "values": {"volume_Å3_per_atom": 12.34, "density_g_per_cm3": 5.39, "formation_energy_eV_per_atom": -4.035, "band_gap_eV": 8.98, "least_direct_gap_eV": 9.0, "magnetic_order": "antiferromagnetic", "net_spin_moment_μB_per_formula_unit": 0.0, "largest_atomic_spin_moment_μB": 6.89}, "structure": {"origin_choice": 2, "cell": {"a": 5.2, "c": 10.951}, "sites": [["Li", "4a", 0, 0.25, 0.125], ["Gd", "4b", 0, 0.25, 0.625], ["F", "16f", 0.1597, 0.0287, 0.7947]], "relaxed_in": "r²SCANh", "starting_structure": "a calculated one, made by putting other elements into a structure from the Materials Project or the Crystallography Open Database and relaxing it with the learned potential PET-OMat", "before_relaxation": {"space_group": "I4_1/a", "origin_choice": 2, "cell": {"a": 5.285, "c": 11.048}, "sites": [["Li", "4a", 0, 0.25, 0.125], ["Gd", "4b", 0, 0.25, 0.625], ["F", "16f", 0.1624, 0.0298, 0.7948]]}}, "notes_on_the_results": {"notes": ["Relaxed LiGdF₄: space group I4_1/a, 12 atoms in the primitive cell, 12.34 Å³ per atom, 5.39 g/cm³", "Neighbours: Li has 4 F at 1.89 Å [LiF₄ tetrahedron, angles 103 to 124°]. Gd has 8 F (4 at 2.29 and 4 at 2.34 Å) [GdF₈ triangular dodecahedron]. F has 1 Li at 1.89 Å and 2 Gd at 2.29 and 2.34 Å. The shortest Li–Gd distance is 3.68 Å, Li–Li 3.78 Å and Gd–Gd 3.78 Å.", "Formation energy: −4.035 eV per atom, from bcc Li (space group Im-3m), ferromagnetic hcp Gd (space group P6_3/mmc) and F₂ molecules.", "Magnetism: antiferromagnetic, with no net moment. Spins are opposed in all of the Gd–Gd pairs at 3.78 Å and in none at 5.20 Å. The spins form alternating (001) layers, 2.7 Å apart. The moments within atomic spheres, whose radii are about 0.4 of each atom's shortest bond and so grow with it, are Gd ±6.89 μB. r²SCAN searched the magnetic orders from six collinear starts, and its best with opposed spins was then relaxed in r²SCANh, as were parallel spins. In r²SCANh it lies 0.4 meV per Gd below them, which is too little to rank them. In r²SCAN itself, the best order with opposed spins lies 0.4 meV per Gd below parallel spins.", "r²SCAN had relaxed the crystal to 12.38 Å³ per atom.", "Band gap (r²SCANh): 8.98 eV, indirect, from a point near k = (0.25, 0.16, 1) to the zone-boundary point k = (0.5, 0.5, 0). The least direct gap is 9.00 eV, at a point near k = (0.25, 0.16, 1). On this structure r²SCAN's gap is 6.59 eV, and direct, at a point near k = (0.23, 0.29, 1). Here k is in the reciprocal axes of the conventional cell."]}, "run_times": {"this_calculation": ["r²SCAN single point, 11 runs (spin-polarised): from 9 s (12 atoms, 36 k-points, light settings) to 35 s (12 atoms, 245 k-points) on 4 vCPUs (Intel Xeon), summing to 3.3 min.", "r²SCAN single point, 3 runs (24 atoms, 32 k-points, spin-polarised, light settings): 5 to 9 s each on 16 vCPUs (AMD EPYC), summing to 21 s.", "r²SCAN relaxation (12 atoms, 75 k-points, spin-polarised, 5 steps): 8 s on 16 vCPUs (AMD EPYC).", "r²SCANh single point, 2 runs (12 atoms, 3×3×3 k-mesh, spin-polarised): 16 to 24 s each on 16 vCPUs.", "PBEsol+U single point, 2 runs (12 atoms, 16 k-points, spin-polarised): 6 to 7 s each on 4 vCPUs (Intel Xeon).", "r²SCANh single point, 2 runs (12 atoms, 3×3×3 k-mesh, spin-polarised): 26 to 45 s each on 16 vCPUs (AMD EPYC).", "r²SCANh relaxation, 2 runs (12 atoms, 3×3×3 k-mesh, spin-polarised, 4 steps): 26 to 30 s each on 16 vCPUs.", "r²SCAN single point with band energies, 2 runs (12 atoms, 245 k-points, spin-polarised): 8 s (bands at 36 k-points) and 19 s (bands at 82 k-points) on 16 vCPUs.", "r²SCANh single point with band energies (12 atoms, 32 k-points, bands at 3 k-points, spin-polarised): 29 s on 16 vCPUs (Intel Xeon).", "Together these used 81 vCPU-minutes."]}}